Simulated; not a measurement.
{"fragment": "SiH2F", "formula": "SiH2F", "face": "TaSi₂(10-12)", "about": "Part of a network of reactions for the thermal atomic layer deposition of TaSi2 on itself. The slab was cut from the crystal at rev-vdW-DF2's lattice (a = 4.800, c = 6.586 Å), and is 7.6 Å thick, with its lowest 52% of atoms held and Si outermost. In rev-vdW-DF2 it had the lowest surface energy of 24 endings of 6 low-index faces that aren't polar, each in its smallest cell, at chemical potentials midway between those of the film's equilibria with its two neighbouring solids. In rev-vdW-DF2's tests of this slab with Cl, CO and an adatom, a finer k-mesh than the energies' moved an energy of adsorption by up to 0.009 eV (0.6%), a wider cell (where the site was the same) by 0.01 eV (0.7%), and more held layers by 0.06 eV (3.8%), where the percentages are of those energies' mean size.", "method": "Plane-wave PAW DFT. rev-vdW-DF2 made the structures and vibrations, from starts that learned potentials proposed, and r²SCAN+rVV10, optB88-vdW and RPBE are single points on those structures. optB88-vdW is close kin to rev-vdW-DF2, so their agreement shows little, and RPBE has no dispersion, so it binds large fragments too weakly. A star marks what is adsorbed. Each fragment is alone in its cell on a clean face, where a film that grows is crowded and rough. Energies are electronic, with no zero-point energy unless they say so. The slab is Ta27Si60, with its lowest 45 atoms held, in a cell of 1.53 nm² by 22.5 Å, with a dipole correction. Its k-mesh is 2×2 shifted for structures and 3×3 shifted for energies, which are extrapolated from a Gaussian smearing of 0.2 eV. Each energy had a search for lower electronic states. rev-vdW-DF2's also tested for a magnet, and the other methods have spin only where it found one. Free molecules and solids were relaxed in rev-vdW-DF2 too, in cells and meshes of their own, and each method has one cutoff for them and the slab. Atoms count as bonded within 1.22 times the sum of their covalent radii plus 0.1 Å, and hollows of different stacking aren't told apart. Wavenumbers are with the slab held still, so by the reduced mass the stretch of a bond to one of its atoms is too low, by up to about half where that atom is much the lighter.", "search": "The learned potential PET-MAD relaxed 40 starts, which were made by docking it at random sites. It then tried 16 changes to the lowest. Another learned potential relaxed 96 more starts. DFT relaxed 5 of the proposed structures.", "known_errors": ["Against 9 binding energies of H, O and small molecules on Ru, Rh and Ir, derived from measurements, the mean absolute error was 0.33 eV (29% of the mean size) in rev-vdW-DF2, 0.49 (43%) in r²SCAN+rVV10, 0.33 (29%) in optB88-vdW and 0.29 (25%) in RPBE. In rev-vdW-DF2, all of them were too strong. RPBE's error is mostly that of NH₃ and two alkanes, which it binds too weakly or not at all. In rev-vdW-DF2, 7 differences between them of over 0.2 eV (0.61 on average) were 25% off, and 100% had the right sign. So rev-vdW-DF2 missed our pass mark (0.2 eV and 25%, with differences under 50% off and 85% right in sign). Trends between faces are barely tested. No measured case had a halogen, a precursor or a large ligand, or was on Mo or a compound.", "A random 75 early fragments were searched again, about three times as hard and from another seed. In rev-vdW-DF2 that found a state over 0.1 eV lower (3% of a mean formation energy) in 6 of them, by at most 0.8 eV. The larger ones among them had had about 50 to 65 starts on PET-MAD, where later ones have 112."], "first_starts_that_became_something_else_on_PET-MAD": {"SiH2* + F*": 2, "SiHF* + H*": 1}, "formation_energy_eV": {"reaction": "HF(g) + SiH4(g) → SiH2F* + 1.5 H2(g)", "rev-vdW-DF2": -1.97, "r²SCAN+rVV10": -2.12, "optB88-vdW": -1.98, "RPBE": -1.33, "range": "0.79 eV, 43% of their mean size (0.15 eV without RPBE)", "signs": "agree"}, "in_rev-vdW-DF2": {"bonded": "Si to 1 Si and 1 Ta; H to 1 Ta", "bonds_to_the_slab_Å": {"Si2–Si(s)": [2.32], "Si2–Ta(s)": [2.81], "H4–Ta(s)": [1.97]}, "own_bonds_Å": {"F1–Si2": 1.62, "Si2–H3": 1.49, "Si2–H4": 1.61}, "bader_charge_e": -0.3, "bader_charges_e": {"F1": -0.87, "Si2": 1.85, "H3": -0.63, "H4": -0.66}, "work_function_eV": {"clean": 4.94, "with_it": 4.91}, "d_band_centre_of_the_bonded_atoms_when_clean_eV": 0.61, "largest_move_of_a_slab_atom_Å": 0.17, "wavenumbers_cm-1": "70 98 151 234 307 503 687 759 806 1277 1503 2176", "poses_and_their_eV_above_it_on_the_structures_mesh": [["Si to 1 Si and 1 Ta; H to 1 Ta", 0.0], ["Si to 1 Si and 2 Ta; H to 1 Ta", 0.03], ["Si to 1 Si and 1 Ta; H to 1 Ta", 0.04], ["Si to 1 Si and 2 Ta; H to 1 Ta", 0.1], ["Si to 1 Si and 2 Ta; H to 1 Ta", 0.16]], "structure_Å": "F1 0.00 0.00 2.06; Si2 1.35 -0.55 1.35; H3 2.27 -0.96 2.44; H4 0.82 -1.94 0.77; Ta(s) 1.26 -1.83 -1.15; Si(s) 2.16 0.79 -0.36"}, "run_times": ["a search for a fragment's poses with the learned potential PET-MAD (91 atoms): 133 s on 16 vCPUs (AMD EPYC).", "relaxations with a learned potential, and not DFT (91 atoms): 10 s on one shared H100.", "rev-vdW-DF2 relaxation of a slab, 6 runs (87 to 91 atoms): 36 to 121 s each on 16 vCPUs (AMD EPYC).", "rev-vdW-DF2 single point on a slab, with a search for lower electronic states, 4 runs (87 to 91 atoms): 24 to 279 s each on 16 vCPUs (AMD EPYC).", "r²SCAN+rVV10 single point on a slab, with a search for lower electronic states, 2 runs (87 to 91 atoms): 109 to 142 s each on 16 vCPUs (AMD EPYC).", "optB88-vdW single point on a slab, with a search for lower electronic states, 2 runs (87 to 91 atoms): 45 to 49 s each on 16 vCPUs (AMD EPYC).", "RPBE single point on a slab, with a search for lower electronic states, 2 runs (87 to 91 atoms): 39 to 65 s each on 16 vCPUs (AMD EPYC).", "rev-vdW-DF2 force constants of an adsorbate by finite differences in the DFT code (91 atoms): 335 s on 16 vCPUs (AMD EPYC)."]}